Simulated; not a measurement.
{"formula": "LaZrBi3", "space_group": "Pbcm", "property": "Bader charges", "method": {"name": "r²SCAN+rVV10, with Bader's analysis of the density", "program": "our DFT code", "known_error": "In our tests on over 100 crystals, our DFT code's and VASP's mean charges of an element differed by 0.01 e in the median, and by about 0.3 e at most, in perchlorates, where our DFT code's match a calculation with all the electrons."}, "notes": ["Sites are numbered by element in the order of the structure's list, and are given only where an element's atoms differ by 0.05 e or more.", "A Bader charge is not an oxidation state: in a salt it's usually smaller, and in an alloy it also counts how the atoms share the space.", "Our own script averages the atoms' charges, and gives any maximum of the density on a bond between two like atoms of a non-metal or metalloid to those atoms.", "Electrons between the atoms, as in an electride, count as an atom's unless the density has a maximum there.", "The values leave out spin–orbit coupling."], "structure": {"cell": {"a": 13.969, "b": 6.637, "c": 6.543}, "sites": [["La", "4d", 0.1832, 0.013, 0.25], ["Zr", "4c", 0.5893, 0.25, 0], ["Bi", "4c", 0.9967, 0.25, 0], ["Bi", "4d", 0.2638, 0.5155, 0.25], ["Bi", "4d", 0.4213, 0.1197, 0.25]], "relaxed_in": "r²SCAN+rVV10", "starting_structure": "a calculated one from the Alexandria database"}, "values": {"mean_charges_e": {"La": 1.47, "Zr": 1.25, "Bi": -0.91}, "charges_of_unlike_sites_e": {"Bi1": -0.59, "Bi2": -1.17, "Bi3": -0.96}, "mean_basin_volumes_Å3": {"La": 24.7, "Zr": 17.1, "Bi": 36.6}}, "ground_state": {"method": "r²SCAN+rVV10", "program": "our DFT code", "energy_above_hull_meV_per_atom": 49, "magnetic_order": "none"}, "run_times": {"this_property": ["Our DFT code, r²SCAN+rVV10 single point with Bader charges (20 atoms, 168 k-points): 57 s on 16 vCPUs (Intel Xeon)."]}}